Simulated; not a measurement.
{"formula": "Ti4RhPt3", "space_group": "Pm", "property": "relaxed structure and formation energy", "method": {"name": "r²SCAN", "program": "dft", "known_error": "On alloys and other crystals with few anions or none in our tests, it missed measured formation enthalpies by 0.05 eV per atom and volumes by 1.5% on average. Its competing phases and elements may have used any of our builds. Put on one zero, their energies agreed within 0.13 meV per atom in nine of ten, but about one magnetic run in fifty ended in another state."}, "notes": ["A learned potential took the relaxation's first steps, and DFT finished it. No distortion of lower symmetry was looked for, except any that an order of spins or orbitals brings, so the crystal may be unstable against one.", "The values with spin–orbit coupling rest on a further run, with no atom moved. All the others leave it out.", "The hull is built from a list of measured and predicted phases of these elements, in the same method. Most of those were relaxed by a learned potential and then loosely by DFT, which in a few left the potential's cell as it was.", "In our tests the cohesive energies of 22 transition metals missed by 0.4 eV per atom on average, and a compound carries its elements' errors in proportion.", "The states at the Fermi level are averaged over about 0.1 eV.", "A label such as Ti1 counts that element's sites, in the structure's order.", "The formation energy is relative to ω-Ti (lower in r²SCAN than its usual form), fcc Rh and fcc Pt.", "Our list of phases has no other structure of this formula, so none was compared."], "values": {"formation_energy_eV_per_atom": -0.949, "energy_above_hull_meV_per_atom": 9, "cohesive_energy_eV_per_atom": 6.1, "band_gap_eV": 0.0, "states_at_fermi_level_per_eV_per_atom": 0.59, "unenhanced_sommerfeld_coefficient_mJ_per_K2_per_mol_of_atoms": 1.39, "density_g_per_cm3": 11.52, "volume_Å3_per_atom": 15.85, "magnetic_order": "none", "formation_energy_with_spin_orbit_eV_per_atom": -0.947, "band_gap_with_spin_orbit_eV": 0.0, "states_at_fermi_level_with_spin_orbit_per_eV_per_atom": 0.56, "dimensions_of_bonding": 3, "is_polar": true, "nearest_neighbours_Å": {"Ti–Rh": 2.51, "Ti–Pt": 2.56}, "neighbours": {"Ti1": "6 Pt at 2.56 to 2.85 Å, 1 Rh at 2.74 Å and 4 Ti (1 at 3.02, 1 at 3.05 and 2 at 3.19 Å)", "Ti2": "2 Rh at 2.51 and 2.90 Å, 5 Pt (2 at 2.67, 2 at 2.70 and 1 at 2.73 Å) and 4 Ti (1 at 3.02, 1 at 3.05 and 2 at 3.14 Å)", "Ti3 and Ti4": "5 Pt at 2.61 to 2.82 Å, 2 Rh at 2.64 to 2.67 Å and 4 Ti at 2.98 to 3.19 Å", "Rh": "7 Ti at 2.51 to 2.90 Å and 4 Pt (2 at 2.84, 1 at 2.91 and 1 at 2.92 Å)", "Pt1 and Pt2": "7 Ti at 2.56 to 2.85 Å, 2 Pt at 2.82 to 2.96 Å and 2 Rh at 2.84 to 2.92 Å", "Pt3": "7 Ti at 2.61 to 2.82 Å and 4 Pt (2 at 2.82, 1 at 2.95 and 1 at 2.96 Å)"}, "lowest_mixture_of_other_formulas": [{"formula": "TiPt", "space_group": "P2_1/m", "share_of_atoms": 0.75, "formation_energy_eV_per_atom": -1.005, "structure_is_by_analogy": true}, {"formula": "TiRh", "space_group": "Cmcm", "share_of_atoms": 0.25, "formation_energy_eV_per_atom": -0.814, "structure_is_by_analogy": true}], "energy_above_that_mixture_meV_per_atom": 9}, "structure": {"cell": {"a": 5.273, "b": 4.3, "c": 5.591, "beta": 90.13}, "sites": [["Ti", "1a", 0, 0, 0], ["Ti", "1a", 0.2223, 0, 0.5034], ["Ti", "1b", 0.4999, 0.5, 0.8188], ["Ti", "1b", 0.7203, 0.5, 0.3281], ["Rh", "1a", 0.6845, 0, 0.609], ["Pt", "1a", 0.5283, 0, 0.1099], ["Pt", "1b", 0.0182, 0.5, 0.7125], ["Pt", "1b", 0.1991, 0.5, 0.2125]], "relaxed_in": "r²SCAN", "before_relaxation": {"source": "a guess, made by putting other elements into another crystal's structure, and relaxing or resizing it with learned potentials", "space_group": "Pm", "cell": {"a": 5.236, "b": 4.288, "c": 5.703, "beta": 90.22}, "sites": [["Ti", "1a", 0, 0, 0], ["Ti", "1a", 0.232, 0, 0.505], ["Ti", "1b", 0.5064, 0.5, 0.839], ["Ti", "1b", 0.7252, 0.5, 0.3444], ["Rh", "1a", 0.6875, 0, 0.6237], ["Pt", "1a", 0.5351, 0, 0.1258], ["Pt", "1b", 0.0265, 0.5, 0.7158], ["Pt", "1b", 0.1972, 0.5, 0.2154]]}}, "notes_on_the_results": {"notes": ["The relaxed crystal is itself among the listed phases, one built by analogy with a form of RhPt₃Ge₄.", "No lower state came from starting with parallel or opposed spins."]}, "run_times": {"relaxation_and_ground_state": ["The learned potential PET-MAD, first guess at the structure, which DFT may not use (8 atoms): 14 s on 4 vCPUs (AMD EPYC).", "r²SCAN single point, 12 runs (8 atoms): from 15 s (240 k-points, light settings) to 36 s (240 k-points, spin-polarised, light settings) on 4 vCPUs (AMD EPYC), summing to 5.8 min.", "r²SCAN single point (8 atoms, 672 k-points): 15 s on 16 vCPUs (AMD EPYC).", "r²SCAN relaxation (8 atoms, 300 k-points, 6 steps): 17 s on 16 vCPUs (AMD EPYC).", "r²SCAN single point with band energies (8 atoms, 350 k-points, bands at 474 k-points): 18 s on 16 vCPUs (AMD EPYC).", "r²SCAN single point with density of states (8 atoms, 160 k-points, 1,280-point k-mesh for the density of states): 18 s on 16 vCPUs (AMD EPYC).", "r²SCAN+SOC single point with density of states (8 atoms, 160 k-points, 1,280-point k-mesh for the density of states): 53 s on 16 vCPUs (AMD EPYC).", "Together these used 56 vCPU-minutes."]}}